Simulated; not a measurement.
{"formula": "Sc3Zr2N4", "space_group": "R-3m", "property": "plasma frequency and Fermi velocity", "method": {"name": "r²SCAN", "program": "The DFT code and BoltzTraP2 26.3.1", "known_error": "In our tests on 28 metals, its plasma frequencies missed the measured ones by 13% in the median and were mostly too high, most of all in the magnets Fe and FeSn, at 1.7 and 2.6 times the measured."}, "notes": ["BoltzTraP2 interpolated the bands from 515 irreducible k-points. The sums over the Fermi surface are at 300 K, without spin–orbit coupling. The plasma frequency is Drude's, unscreened. All electrons are taken to have one mean free path λ, which isn't calculated. Correlations that make electrons heavier are left out."], "structure": {"cell": {"a": 3.218, "c": 39.658}, "sites": [["Sc", "3a", 0, 0, 0], ["Sc", "6c", 0, 0, 0.2033], ["Zr", "6c", 0, 0, 0.3998], ["N", "6c", 0, 0, 0.1001], ["N", "6c", 0, 0, 0.3007]], "relaxed_in": "r²SCAN", "starting_structure": "a calculated one, made by putting other elements into a structure from the Materials Project or the Crystallography Open Database and relaxing it with the learned potential PET-OMat"}, "values": {"plasma_frequency_eV": 3.47, "rms_fermi_velocity_1e5_m_per_s": 4.36, "resistivity_times_mean_free_path_1e-16_ohm_m2": 18.6, "lowest_plasma_frequency_eV": 1.63, "highest_plasma_frequency_eV": 4.09, "resistivity_times_mean_free_path_along_best_axis_1e-16_ohm_m2": 13.5, "resistivity_times_mean_free_path_along_worst_axis_1e-16_ohm_m2": 76.6}, "ground_state": {"method": "r²SCAN", "program": "dft", "energy_above_hull_meV_per_atom": 61, "magnetic_order": "none"}, "notes_on_the_results": {"notes": ["The plasma frequency is 4.09 eV in the ab plane and 1.63 along c, with a root mean square of 3.47. On their own k-mesh, these sums have 0.32 states per eV and atom at the Fermi level.", "The resistivity times λ is 13.5 × 10⁻¹⁶ Ω m² in the ab plane and 76.6 along c, with a harmonic mean of 18.6."]}, "run_times": {"this_property": ["r²SCAN single point with band energies, 2 runs (9 atoms, 400 k-points): 11 s (bands at 72 k-points) and 17 s (bands at 165 k-points) on 4 vCPUs (AMD EPYC).", "r²SCAN single point with band energies, 3 runs (9 atoms, 400 k-points): from 8 s (bands at 320 k-points) to 13 s (bands at 515 k-points) on 16 vCPUs (AMD EPYC), summing to 32 s.", "BoltzTraP2, band interpolation and Boltzmann transport, 3 runs (9 atoms): from 4 s (3 bands, 72 irreducible k-points) to 4 s (3 bands, 515 irreducible k-points) on 4 vCPUs (Intel Xeon), summing to 12 s.", "Together these used 11 vCPU-minutes."]}}